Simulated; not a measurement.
{"formula": "CaFeO2Cl", "space_group": "C2/m", "property": "magnetocrystalline anisotropy and orbital moments", "method": {"name": "r²SCAN with spin–orbit coupling, in the projected form, by second variation", "program": "dft", "known_error": "On insulators with first-row d³ or high-spin d⁵ ions in our tests, it missed the measured anisotropy by up to 0.35 meV per magnetic atom. On eight of those in the DFT code, second variation missed by up to 0.13 meV, which was half of that crystal's measured value, and gave the wrong sign for one with a tiny anisotropy. r²SCAN has no unique form for spins that can tilt. On 60 random magnets with small cells, in the DFT code but with older PAW data and coarser k-meshes, the spin–orbit part in its multicollinear form, which we trust less, differed from the projected form's by a median of 21%, and had the other sign for 6. In the projected form, second variation came within 10% of self-consistent runs for 56 of the 58 of those that had both."}, "notes": ["The anisotropy is for 0 K, and includes the dipolar energy. We haven't tested the orbital moments against measurements.", "An element's sites are numbered as they come in the structure.", "The remaining notes are on the crystal's structure and ground state.", "In our tests on oxides, the gap in r²SCAN with a U missed measured ones by 0.5 eV on average, and was about as often too wide as too narrow.", "r²SCAN+U can choose the wrong magnetic order, or give one to a crystal that really has none."], "caution": "Some of these results are doubtful; see the notes after them.", "values": {"anisotropy_constant_MJ_per_m3": 0.15, "anisotropy_energy_meV_per_magnetic_atom": 0.078, "easy_axis": "[0.54 1 −0.42]", "hard_axis": "[0.72 −0.16 1]", "direction_is_clear_of_the_known_error": false, "orbital_moments_μB": {"spins along [0.54 1 −0.42]": {"Fe": 0.017}, "spins along [−0.13 1 0.15]": {"Fe": 0.017}}}, "structure": {"cell": {"a": 10.04, "b": 3.821, "c": 8.719, "beta": 103.37}, "sites": [["Ca", "4i", 0.1091, 0, 0.2932], ["Fe", "4i", 0.3632, 0, 1.0006], ["O", "4i", 0.1827, 0, 0.0536], ["O", "4i", 0.4754, 0, 0.8369], ["Cl", "4i", 0.1642, 0, 0.6256]], "relaxed_in": "r²SCAN+U (U = 2.5 eV on Fe)", "starting_structure": "a measured one from the Crystallography Open Database"}, "ground_state": {"method": "r²SCAN+U", "program": "dft", "energy_above_hull_meV_per_atom": 0, "magnetic_order": "antiferromagnetic"}, "notes_on_the_results": {"notes": ["In the calculated order, spins are opposed in all of the Fe–Fe pairs at 2.75 Å and in half at 2.97 Å. The real crystal's pattern can be another.", "Spin–orbit coupling is added to the collinear state by second variation. In r²SCAN the spin moments within atomic spheres are Fe ±3.69, O1 ±0.12, O2 ±0.06 μB. This calculation leaves out the U, so its moments and gap differ from the ground state's. Without spin–orbit coupling, and on a rough k-mesh, the gap is about 1.7 eV.", "The easiest direction comes out as [0.54 1 −0.42]. Spins along [−0.13 1 0.15] cost 0.078 meV per magnetic atom more, and along [0.72 −0.16 1], the hardest, 0.290. The barrier between the first two is K = 0.153 MJ/m³. In our tests on insulators semilocal functionals have missed by as much as this K, so which direction is easiest is in some doubt. The order has less symmetry than the crystal, and this is for the domain whose spins are reversed by the shortest step along [110] and kept by that along [1 −1 0].", "In meV per magnetic atom, the energy along [−0.13 1 0.15] less that along [0.54 1 −0.42] is made of +0.031 from spin–orbit coupling in second variation and +0.047 from the dipolar fields between the atoms (without a sample's shape). Half the change in each element's spin–orbit energy is Ca −0.001, Fe +0.033, O −0.001, Cl +0.001. That splits what two elements cause together equally between them, and would add up to the first part if second order were exact.", "Orbital moments are means over a site's atoms, projected on orthogonalised (Löwdin) atomic orbitals, in second variation, and positive where parallel to the atom's spin.", "The dipolar part is summed over the spin density of the run without spin–orbit coupling. It leaves out each atom's field on itself, taking an atom to be all the points that lie nearest to it. With touching spheres as the atoms, it would be +0.046 meV per magnetic atom, in place of +0.047.", "In its projected form, r²SCAN sees the spin density only along the direction that is being tested, so a tilt of the spins away from that direction has no exchange field.", "The finest k-mesh has 288 points, with a smearing of 0.05 eV. The directions are compared by their free energies at that smearing. The PAW data and the cutoff, of 594 eV, are the defaults of the DFT code."]}, "run_times": {"this_property": ["r²SCAN single point (20 atoms, 36 k-points, spin-polarised): 21 s on 4 vCPUs (Intel Xeon).", "NumPy and SciPy, dipolar sum over the spin density: 10 s on 4 vCPUs (Intel Xeon).", "r²SCAN single point with force-theorem magnetic anisotropy, continued from the converged state, 2 runs (20 atoms, 36 k-points, spin-polarised): 86 s and 5.7 min (288-point k-mesh for the non-self-consistent bands) on 4 vCPUs (Intel Xeon).", "Together these used 30 vCPU-minutes."]}}